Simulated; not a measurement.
{"formula": "K2ZrSi3O9·H2O", "space_group": "P2_12_12_1", "property": "orbital make-up of the electronic states", "method": {"name": "r²SCAN, with Löwdin's projections of the states", "program": "our DFT code", "known_error": "In our tests on 61 crystals, our DFT code and VASP agreed within 0.05 eV on a centre and 1 point on a share nine times in ten, but another choice of orbitals often changes a share by 10 to 60% of itself, and typically moves a centre by 0.1 eV, or by 0.3 for an early metal's d and 0.7 for a metal's p."}, "notes": ["Our DFT code projects the states on free atoms' orbitals, made orthogonal by Löwdin's method, and our own script averages over energy, so counts and shares are approximate.", "A shell's centre is the mean energy of the middle 80% of its filled states, over all its element's atoms, and its marks are the means around their 10% and 90% points. Its count includes its share of the bonds, so a formally empty shell has one too.", "What a shell has below the lowest energy that is counted, as in the 2s bands of N, O and F, is left out, so its count can be short.", "Energies are from the valence-band top, and states are counted down to −12 eV, or −17 for K 3p. A shell may have gaps between its marks, so its centre is a mean and needn't be a level. Weight in a distant band can pull a mark far out, and the centre too.", "The shares of the highest filled and the lowest empty state are means over any states that are degenerate with them. Those within 0.3 eV can differ, since a flatter band nearby can outweigh that state.", "The rest of the states lies in shells that aren't named, such as most elements' outer s, or in no orbital, as between the atoms. At the lowest empty state it is so large that the named shells are a poor description. Most metals' empty p shells aren't projected on, so their neighbours' counts and shares take in part of that weight.", "The remaining notes are on the crystal's structure and ground state.", "The gap in r²SCAN is typically 20 to 30% too narrow, by our tests."], "structure": {"cell": {"a": 7.187, "b": 10.27, "c": 13.339}, "sites": [["K", "4a", 0.134, 0.2183, 0.3682], ["K", "4a", 0.2155, 0.072, 0.0778], ["Zr", "4a", 0.2387, 0.5507, 0.2922], ["H", "4a", 0.0394, 0.1545, 0.6193], ["H", "4a", 0.1709, 0.2683, 0.593], ["Si", "4a", -0.0006, 0.177, 0.8282], ["Si", "4a", 0.0875, 0.865, 0.3344], ["Si", "4a", 0.2275, 0.4693, 0.0498], ["O", "4a", 0.0066, 0.9463, 0.2409], ["O", "4a", 0.0131, 0.414, 0.0609], ["O", "4a", 0.0365, 0.3302, 0.8157], ["O", "4a", 0.0638, 0.7107, 0.3166], ["O", "4a", 0.097, 0.616, 0.7702], ["O", "4a", 0.1289, 0.1828, 0.5684], ["O", "4a", 0.1372, 0.656, 0.575], ["O", "4a", 0.1931, 0.0993, 0.8549], ["O", "4a", 0.226, 0.4824, 0.4387], ["O", "4a", 0.2459, 0.4196, 0.6347]], "relaxed_in": "r²SCAN", "starting_structure": "a calculated one from the Materials Project"}, "values": {"filled_shells": {"K 3p": {"electrons_per_atom": 6.0, "centre_eV": -11.05, "lower_mark_eV": -11.2, "upper_mark_eV": -10.9}, "Zr 4d": {"electrons_per_atom": 1.7, "centre_eV": -2.85, "lower_mark_eV": -4.9, "upper_mark_eV": -0.9}, "H 1s": {"electrons_per_atom": 0.4, "centre_eV": -5.95, "lower_mark_eV": -6.5, "upper_mark_eV": -3.3}, "Si 3p": {"electrons_per_atom": 0.9, "centre_eV": -3.89, "lower_mark_eV": -6.2, "upper_mark_eV": -1.5}, "O 2p": {"electrons_per_atom": 5.1, "centre_eV": -2.17, "lower_mark_eV": -5.5, "upper_mark_eV": -0.4}}, "shares_within_0.3_eV_of_the_valence_band_top_percent": {"O 2p": 97, "Si 3p": 1, "Zr 4d": 1, "the rest": 2}, "shares_within_0.3_eV_of_the_conduction_band_bottom_percent": {"Zr 4d": 67, "O 2p": 8, "Si 3p": 3, "H 1s": 1, "the rest": 20}, "shares_of_the_highest_filled_state_percent": {"O 2p": 98, "Zr 4d": 1, "the rest": 1}, "shares_of_the_lowest_empty_state_percent": {"Zr 4d": 10, "H 1s": 4, "O 2p": 1, "the rest": 85}}, "ground_state": {"method": "r²SCAN", "program": "our DFT code", "energy_above_hull_meV_per_atom": 0, "magnetic_order": "none"}, "notes_on_the_results": {"notes": ["The highest energy at which K 3p holds most of the states is −10.86 eV, and the next band begins 3.05 eV above that."]}, "run_times": {"this_property": ["Our DFT code, r²SCAN single point with density of states (72 atoms, 36 k-points, 240-point k-mesh for the density of states): 7.9 min on 16 vCPUs (AMD EPYC)."]}}